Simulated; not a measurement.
{"formula": "Nb3PoBr7", "space_group": "P3m1", "property": "relaxed structure and formation energy", "method": {"name": "r²SCAN+rVV10", "program": "our DFT code", "known_error": "On layered crystals in our tests, it missed measured formation enthalpies by 0.08 eV per atom and volumes by 1.9% on average."}, "notes": ["A learned potential took the relaxation's first steps, and DFT finished it. No distortion of lower symmetry was looked for, except any that an order of spins or orbitals brings, so the crystal may be unstable against one.", "The values with spin–orbit coupling rest on a further run, with no atom moved. All the others leave it out. In our tests on six compounds, our DFT code and VASP differed by 0.01 eV per atom on average in the coupling's effect on the formation energy.", "The hull is built from a list of measured and predicted phases of these elements, in the same method. Most of those were relaxed by a learned potential and then loosely by DFT, which in a few left the potential's cell as it was.", "In our tests the cohesive energies of 22 transition metals missed by 0.4 eV per atom on average, and a compound carries its elements' errors in proportion.", "Without spin–orbit coupling, which lowers free atoms of Tl, Pb, Bi and Po, the cohesive energy is too high.", "The density takes Po's mass number as 209.", "A label such as Br1 counts that element's sites, in the structure's order.", "Nearly all the compounds of Po from which the hull is built are copies of like elements' compounds, so a missing competing phase is likelier than usual.", "Polonium has no stable isotope, so this crystal is radioactive."], "caution": "Some of these results are doubtful; see the notes after them.", "structure": {"cell": {"a": 7.199, "c": 6.854}, "sites": [["Nb", "3d", 0.1366, 0.8634, 0], ["Po", "1a", 0, 0, 0.3213], ["Br", "1b", "1/3", "2/3", 0.7891], ["Br", "3d", 0.5006, 0.4994, 0.2057], ["Br", "3d", 0.8311, 0.1689, 0.7548]], "relaxed_in": "r²SCAN+rVV10", "before_relaxation": {"source": "a guess, made by putting other elements into another crystal's structure, with its cell estimated from like compounds, by learned potentials and a fit to DFT's volumes", "space_group": "P3m1", "cell": {"a": 7.297, "c": 7.917}, "sites": [["Nb", "3d", 0.1347, 0.8653, 0], ["Po", "1a", 0, 0, 0.2814], ["Br", "1b", "1/3", "2/3", 0.8196], ["Br", "3d", 0.501, 0.499, 0.172], ["Br", "3d", 0.8366, 0.1634, 0.7849]]}}, "values": {"formation_energy_eV_per_atom": -1.024, "energy_above_hull_meV_per_atom": 11, "cohesive_energy_eV_per_atom": 4.04, "band_gap_eV": 0.8, "gap_is_direct": true, "least_direct_gap_eV": 0.8, "density_g_per_cm3": 5.65, "volume_Å3_per_atom": 27.97, "magnetic_order": "none", "formation_energy_with_spin_orbit_eV_per_atom": -1.006, "band_gap_with_spin_orbit_eV": 0.75, "least_direct_gap_with_spin_orbit_eV": 0.76, "dimensions_of_bonding": 2, "is_polar": true, "nearest_neighbours_Å": {"Nb–Br": 2.56, "Nb–Po": 2.78}, "neighbours": {"Nb": "5 Br (2 at 2.56, 2 at 2.69 and 1 at 2.85 Å), 1 Po at 2.78 Å and 2 Nb at 2.95 Å", "Po": "3 Nb at 2.78 Å", "Br1": "3 Nb at 2.85 Å", "Br2": "2 Nb at 2.69 Å (104° apart)", "Br3": "2 Nb at 2.56 Å (70° apart)"}, "lowest_mixture_of_other_formulas": [{"formula": "Nb3Br8", "space_group": "R-3m", "share_of_atoms": 0.875, "formation_energy_eV_per_atom": -1.123, "structure_is_from": "the Materials Project"}, {"formula": "NbPo2", "space_group": "C2/m", "share_of_atoms": 0.068, "formation_energy_eV_per_atom": -0.252, "structure_is_by_analogy": true}, {"formula": "NbPo4", "space_group": "P4/mcc", "share_of_atoms": 0.057, "formation_energy_eV_per_atom": -0.184, "structure_is_by_analogy": true}], "energy_above_that_mixture_meV_per_atom": -14}, "notes_on_the_results": {"notes": ["Through its 5 Br, Nb shares edges with 2 Nb, and corners with 2 Nb (Nb–Br–Nb 70°). That count leaves out Po.", "The strongest bonds, judged by their lengths, form layers, and the shortest contact between those is Po–Br at 3.64 Å.", "The formation energy is relative to bcc Nb, simple cubic Po and solid Br₂.", "The crystal lies 11 meV per atom above another structure of this formula, one built by analogy with a form of Nb₃TeCl₇, in space group P-3m1. That structure has a formation energy of −1.035 eV per atom and 27.1 Å³ per atom, and is listed with 22 atoms in its primitive cell. On its own mesh of k-points, that structure's gap is 0.8 eV in r²SCAN+rVV10 (a full calculation, which looks between those k-points, may find it up to 1 eV narrower, or closed).", "No lower state came from starting with parallel or opposed spins.", "The band gap is direct, at M.", "Spin–orbit coupling changes the gap by at most a third, and on average narrows the direct gaps by under a third of the least one, so the bands are taken not to be inverted by it.", "Spin–orbit coupling narrows the gap in r²SCAN+rVV10 little, if at all. In our tests on such compounds of Pb, Bi or Po, that gap was typically 20 to 30% narrower than HSE06's, which may itself be too wide."]}, "run_times": {"relaxation_and_ground_state": ["The learned potential PET-MAD, first guess at the structure, which DFT may not use (11 atoms): 20 s on 4 vCPUs (Intel Xeon).", "Our DFT code, r²SCAN+rVV10 single point, 5 runs (11 atoms): from 9 s (48 k-points, light settings) to 89 s (48 k-points, spin-polarised, light settings) on 4 vCPUs, summing to 3.3 min.", "Our DFT code, r²SCAN+rVV10 relaxation, 3 runs (11 atoms): from 18 s (80 k-points, 2 steps) to 1.9 min (4×4×4 k-mesh, 16 steps) on 16 vCPUs (AMD EPYC), summing to 2.6 min.", "Our DFT code, r²SCAN+rVV10 single point with band energies (11 atoms, 5×5×5 k-mesh, bands at 74 k-points): 21 s on 16 vCPUs (AMD EPYC).", "Our DFT code, r²SCAN+rVV10 single point with band energies (11 atoms, 5×5×5 k-mesh, bands at 18 k-points): 34 s on 4 vCPUs (AMD EPYC).", "Our DFT code, r²SCAN+rVV10+SOC single point with band energies, 2 runs (11 atoms, 48 k-points): 41 s (bands at 9 k-points) and 3.2 min (with a search for the band edges over many further k-points) on 16 vCPUs (AMD EPYC).", "Together these used 2.1 vCPU-hours."]}}